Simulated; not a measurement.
{"formula": "Sr2NiHfS5", "space_group": "Cmc2_1", "property": "relaxed structure and formation energy", "method": {"name": "r²SCAN", "program": "dft", "known_error": "On compounds other than oxides and halides in our tests, it missed measured formation enthalpies by 0.06 eV per atom and volumes by 1.6% on average. Its competing phases and elements may have used any of our builds. Put on one zero, their energies agreed within 0.13 meV per atom in nine of ten, but about one magnetic run in fifty ended in another state."}, "notes": ["A learned potential took the relaxation's first steps, and DFT finished it. No distortion of lower symmetry was looked for, except any that an order of spins or orbitals brings, so the crystal may be unstable against one.", "The values with spin–orbit coupling rest on a further run, with no atom moved and the spins started along c. All the others leave it out.", "The hull is built from a list of measured and predicted phases of these elements, in the same method. Most of those were relaxed by a learned potential and then loosely by DFT, which in a few left the potential's cell as it was.", "In our tests the cohesive energies of 22 transition metals missed by 0.4 eV per atom on average, and a compound carries its elements' errors in proportion.", "A label such as Sr1 counts that element's sites, in the structure's order.", "Our list of phases has no other structure of this formula, so none was compared.", "Its gap is called direct or indirect in the zone of the magnetic cell, which is twice as large as the crystal's primitive cell and folds its bands.", "r²SCAN's large moments can open a gap in a chalcogenide or pnictide of Fe, Co or Ni that is really a metal, as FeSe is, though a real gap may also be over twice as wide.", "r²SCAN can choose the wrong magnetic order, or give one to a crystal that really has none."], "values": {"formation_energy_eV_per_atom": -1.769, "energy_above_hull_meV_per_atom": 52, "cohesive_energy_eV_per_atom": 5.03, "band_gap_eV": 0.36, "gap_is_direct": false, "least_direct_gap_eV": 0.38, "density_g_per_cm3": 4.7, "volume_Å3_per_atom": 22.46, "magnetic_order": "antiferromagnetic", "kind_of_order_is_decided_in_this_method": true, "net_moment_μB_per_formula_unit": 0.0, "formation_energy_with_spin_orbit_eV_per_atom": -1.767, "band_gap_with_spin_orbit_eV": 0.36, "dimensions_of_bonding": 3, "is_polar": true, "nearest_neighbours_Å": {"Ni–S": 2.23, "Hf–S": 2.49, "Sr–S": 2.92}, "neighbours": {"Sr1": "9 S (7 at 2.92 to 3.25 and 2 at 3.77 to 3.82 Å)", "Sr2": "8 S at 2.93 to 3.38 Å", "Ni": "4 S (2 at 2.23, 1 at 2.25 and 1 at 2.32 Å) and 2 Hf at 3.20 Å [NiS₄ tetrahedron, angles 98 to 123°]", "Hf": "6 S at 2.49 to 2.62 Å and 2 Ni at 3.20 Å [HfS₆ octahedron, angles 82 to 98°]", "S1": "2 Ni at 2.23 Å (123° apart), 1 Hf at 2.56 Å and 3 Sr (1 at 3.38, 1 at 3.77 and 1 at 3.82 Å)", "S2": "2 Hf at 2.60 Å (98° apart) and 3 Sr (1 at 3.09 and 2 at 3.15 Å)", "S3": "1 Ni at 2.32 Å, 2 Hf at 2.62 Å and 3 Sr (1 at 3.25 and 2 at 3.33 Å)", "S4": "1 Hf at 2.49 Å and 4 Sr (2 at 3.00 and 2 at 3.01 Å)", "S5": "1 Ni at 2.25 Å and 4 Sr (2 at 2.92 and 2 at 2.93 Å)"}, "shortest_distances_of_other_pairs_Å": {"Sr–Ni": 3.76, "Sr–Sr": 3.93, "Ni–Ni": 3.93, "Hf–Hf": 3.93, "Sr–Hf": 3.94}, "lowest_mixture_of_other_formulas": [{"formula": "SrHfS3", "space_group": "Pnma", "share_of_atoms": 0.556, "formation_energy_eV_per_atom": -2.097, "structure_is_from": "OQMD"}, {"formula": "NiS", "space_group": "P6_3/mmc", "share_of_atoms": 0.222, "formation_energy_eV_per_atom": -0.486}, {"formula": "SrS", "space_group": "Fm-3m", "share_of_atoms": 0.222, "formation_energy_eV_per_atom": -2.464, "structure_is_from": "the Materials Project"}], "energy_above_that_mixture_meV_per_atom": 52}, "structure": {"cell": {"a": 3.927, "b": 16.965, "c": 12.14}, "sites": [["Sr", "4a", 0, 0.1196, 0], ["Sr", "4a", 0, 0.1135, 0.3606], ["Ni", "4a", 0, 0.437, 0.1149], ["Hf", "4a", 0, 0.2007, 0.6956], ["S", "4a", 0, 0.0498, 0.7004], ["S", "4a", 0, 0.295, 0.3355], ["S", "4a", 0, 0.3076, 0.0526], ["S", "4a", 0, 0.3469, 0.6821], ["S", "4a", 0, 0.4974, 0.95]], "relaxed_in": "r²SCAN", "before_relaxation": {"source": "a calculated one from the Alexandria database", "space_group": "Cmc2_1", "cell": {"a": 3.828, "b": 17.235, "c": 12.168}, "sites": [["Sr", "4a", 0, 0.1189, 0], ["Sr", "4a", 0, 0.1198, 0.3581], ["Ni", "4a", 0, 0.4336, 0.1042], ["Hf", "4a", 0, 0.1953, 0.6897], ["S", "4a", 0, 0.0461, 0.6917], ["S", "4a", 0, 0.2991, 0.3324], ["S", "4a", 0, 0.3062, 0.0445], ["S", "4a", 0, 0.3416, 0.6795], ["S", "4a", 0, 0.4957, 0.9438]]}}, "notes_on_the_results": {"notes": ["Through its 9 S, Sr1 shares faces with 4 Sr and 1 Hf, edges with 2 Sr, 2 Ni and 2 Hf, and corners with 6 Sr, 3 Ni and 3 Hf. Through its 8 S, Sr2 shares faces with 4 Sr, edges with 2 Sr, 2 Ni and 3 Hf, and corners with 4 Sr, 2 Ni and 3 Hf. Through its 4 S, Ni shares edges with 4 Sr and 2 Hf, and corners with 5 Sr and 2 Ni (Ni–S–Ni 123°). Through its 6 S, Hf shares a face with 1 Sr, edges with 5 Sr, 2 Ni and 2 Hf, and corners with 6 Sr.", "The formation energy is relative to fcc Sr (ferromagnetic in r²SCAN, unlike the real metal; the moments lower that metal by about 8 meV per Sr atom), ferromagnetic fcc Ni, hcp Hf and orthorhombic S₈."]}, "run_times": {"relaxation_and_ground_state": ["The learned potential PET-OMat, first guess at the structure, which DFT may not use (18 atoms): 10 s on 4 vCPUs (AMD EPYC).", "r²SCAN single point, 2 runs (18 atoms): 22 s (120 k-points, light settings) and 43 s (24 k-points, spin-polarised) on 4 vCPUs (AMD EPYC).", "r²SCAN single point, 15 runs (spin-polarised): from 21 s (18 atoms, 120 k-points, light settings) to 3.4 min (36 atoms, 96 k-points) on 16 vCPUs (AMD EPYC), summing to 17 min.", "r²SCAN relaxation, 3 runs (spin-polarised): from 62 s (18 atoms, 120 k-points, 7 steps) to 2.3 min (36 atoms, 36 k-points, 6 steps) on 16 vCPUs (AMD EPYC), summing to 4.6 min.", "r²SCAN single point with band energies, 3 runs (36 atoms, spin-polarised): from 49 s (20 k-points, bands at 12 k-points) to 4.8 min (96 k-points, bands at 86 k-points) on 16 vCPUs (AMD EPYC), summing to 8.2 min.", "r²SCAN+SOC single point with band energies (36 atoms, 20 k-points, bands at 12 k-points): 99 s on 16 vCPUs (AMD EPYC).", "Together these used 8.5 vCPU-hours."]}}